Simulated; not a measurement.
{"formula": "Na2Sr5Cl12", "space_group": "C2/m", "property": "orbital make-up of the electronic states", "method": {"name": "r²SCAN+rVV10, with Löwdin's projections of the states", "program": "our DFT code", "known_error": "In our tests on 61 crystals, our DFT code and VASP agreed within 0.05 eV on a centre and 1 point on a share nine times in ten, but another choice of orbitals often changes a share by 10 to 60% of itself, and typically moves a centre by 0.1 eV, or by 0.3 for an early metal's d and 0.7 for a metal's p."}, "notes": ["Our DFT code projects the states on free atoms' orbitals, made orthogonal by Löwdin's method, and our own script averages over energy, so counts and shares are approximate.", "A shell's centre is the mean energy of the middle 80% of its filled states, over all its element's atoms, and its marks are the means around their 10% and 90% points. Its count includes its share of the bonds, so a formally empty shell has one too.", "Energies are from the valence-band top, and states are counted down to −17 eV. A shell may have gaps between its marks, so its centre is a mean and needn't be a level. Weight in a distant band can pull a mark far out, and the centre too.", "The shares of the highest filled and the lowest empty state are means over any states that are degenerate with them. Those within 0.3 eV can differ, since a flatter band nearby can outweigh that state.", "The empty d shell of Sr is projected on for the shares, and not for the counts.", "The d shell of Sr is wide enough to take in part of the neighbours' states, so its weight in the filled states can be too high.", "The remaining notes are on the crystal's structure and ground state.", "The gap of a halide in r²SCAN+rVV10 is typically 25 to 35% too narrow, by our tests."], "caution": "Some of these results are doubtful; see the notes after them.", "values": {"filled_shells": {"Cl 3p": {"electrons_per_atom": 5.8, "centre_eV": -1.56, "lower_mark_eV": -2.5, "upper_mark_eV": -0.5}}, "shares_within_0.3_eV_of_the_valence_band_top_percent": {"Cl 3p": 97, "Sr 4d": 2, "the rest": 1}, "shares_within_0.3_eV_of_the_conduction_band_bottom_percent": {"Sr 4d": 15, "Cl 3p": 3, "the rest": 82}, "shares_of_the_highest_filled_state_percent": {"Cl 3p": 99, "the rest": 1}, "shares_of_the_lowest_empty_state_percent": {"Sr 4d": 8, "Cl 3p": 1, "the rest": 91}}, "structure": {"cell": {"a": 16.076, "b": 7.398, "c": 9.399, "beta": 106.99}, "sites": [["Na", "4g", 0, 0.238, 0], ["Sr", "2c", 0, 0, 0.5], ["Sr", "4i", 0.3086, 0, 0.6525], ["Sr", "4i", 0.3177, 0, 0.1561], ["Cl", "4i", 0.0219, 0, 0.8018], ["Cl", "4i", 0.497, 0, 0.7827], ["Cl", "8j", 0.1531, 0.2516, 0.5677], ["Cl", "8j", 0.1755, 0.2606, 0.0981]], "relaxed_in": "r²SCAN+rVV10", "starting_structure": "a calculated one from the Alexandria database"}, "ground_state": {"method": "r²SCAN+rVV10", "program": "our DFT code", "energy_above_hull_meV_per_atom": 58, "magnetic_order": "none"}, "notes_on_the_results": {"notes": ["The rest of the states lies in shells that aren't named, such as most elements' outer s, or in no orbital, as between the atoms. At the conduction-band bottom it is so large that the named shells are a poor description. Most metals' empty p shells aren't projected on, so their neighbours' counts and shares take in part of that weight."]}, "run_times": {"this_property": ["Our DFT code, r²SCAN+rVV10 single point with density of states, 2 runs (19 atoms, 48 k-points, 567-point k-mesh for the density of states): 79 to 86 s each on 16 vCPUs (Intel Xeon).", "Of these, the runs added for the analysis of the shells (methods run: r²SCAN+rVV10) used 23 vCPU-minutes.", "Of these, the runs added for the analysis of the band edges (methods run: r²SCAN+rVV10) used 21 vCPU-minutes.", "A calculation may also rest on runs that weren't added for it."]}}